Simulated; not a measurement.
{"formula": "Gd2Tl", "space_group": "P6_3/mmc", "property": "surface energy and work function", "of": {"face": "(1 0 -1 0)", "termination": "half a plane of Gd, with GdTl at 1.60 Å beneath it as cut"}, "method": {"name": "r²SCAN on a slab", "program": "dft", "known_error": "In our r²SCAN tests on four faces of Fe and Ni, work functions were 0.25 to 1.0 eV too low, and Fe's mean surface energy matched measurement; other magnets' are untested."}, "notes": ["The slab was started in the crystal's magnetic order, and no other was tried at the face.", "The surface stress is rough: in our test on one face of a metal, it went from 0.8 to 1.9 N/m with the mesh and the thickness.", "The moments are sizes, for each element's outermost atoms, however deep those lie. Each is within a sphere whose radius is about 0.4 of its atom's shortest bond, so a change in that bond at the face changes the value by that alone.", "The cut leaves half of one plane on each side, and a face that ends in a whole plane can have very different values.", "The cut breaks 21.9 Gd–Tl (3.19 to 3.58 Å) and 16.4 Gd–Gd (3.55 to 3.62 Å) bonds per nm², for the two new faces together.", "The slab is bare and stoichiometric. A learned potential (PET-OMat, with Tb for Gd) chose its cut and starting positions, from which r²SCAN relaxed it. A reconstruction may have been missed, and no other thickness was tried.", "The values leave out spin–orbit coupling.", "The remaining notes are on the crystal's structure and ground state.", "r²SCAN can choose the wrong magnetic order in a metal."], "caution": "The crystal's structure or ground state is in some doubt; see the notes after the results.", "values": {"surface_energy_J_per_m2": 1.02, "work_function_eV": 3.11, "tensile_surface_stress_averaged_over_directions_N_per_m": 0.8, "outer_atoms_move_out_from_slab_middle_A": {"Gd": -0.24}, "moment_within_spheres_of_topmost_atoms_μB": {"Gd": 7.71}, "their_moment_within_spheres_in_the_crystal_μB": {"Gd": 7.66}}, "structure": {"cell": {"a": 5.457, "c": 6.757}, "sites": [["Gd", "2a", 0, 0, 0], ["Gd", "2c", "1/3", "2/3", 0.25], ["Tl", "2d", "1/3", "2/3", 0.75]], "relaxed_in": "r²SCAN", "starting_structure": "a measured one from the Crystallography Open Database", "slab": {"atoms": 48, "thickness_A": 19.1, "surface_cell": {"a": 6.76, "b": 10.81, "gamma": 90.0}}}, "ground_state": {"method": "r²SCAN", "program": "dft", "energy_above_hull_meV_per_atom": 0, "magnetic_order": "antiferromagnetic"}, "notes_on_the_results": {"notes": ["Another cut of this face gives 1.1 J/m², as the mean of its two sides.", "The remaining notes are on the crystal's structure and ground state.", "In its magnetic order, a distortion strains the crystal by up to 1.0% and shifts atoms by up to 0.04 Å, which is averaged out in the structure that is given."]}, "run_times": {"this_property": ["The learned potential PET-OMat, first guess at the structure, which DFT may not use (12 atoms): 13 s on 4 vCPUs (AMD EPYC).", "The learned potential PET-OMat, screening and relaxations of candidate slabs, 3 runs (at most 96 atoms): from 51 s (1 face) to 4.9 min (13 faces) on 16 vCPUs, summing to 6.7 min.", "r²SCAN relaxation in a fixed cell (24 atoms, 24 k-points, spin-polarised, cell with vacuum, 5 steps): 13 min on 4 vCPUs (Intel Xeon Platinum 8175M).", "r²SCAN relaxation in a fixed cell, 3 runs (spin-polarised, cell with vacuum): from 1.7 min (24 atoms, 28 k-points, 5 steps) to 8.6 min (48 atoms, 16 k-points, 6 steps) on 16 vCPUs (AMD EPYC), summing to 14 min.", "r²SCAN relaxation in a fixed cell (48 atoms, 24 k-points, spin-polarised, cell with vacuum, 5 steps): 12 s on one H100 GPU.", "r²SCAN single point, 3 runs (spin-polarised): from 4.1 min (24 atoms, 280 k-points) to 9.3 min (24 atoms, 48 k-points, cell with vacuum) on 4 vCPUs (Intel Xeon), summing to 18 min.", "r²SCAN single point, 7 runs (spin-polarised): from 40 s (12 atoms, 600 k-points) to 7.0 min (48 atoms, 30 k-points, cell with vacuum) on 16 vCPUs, summing to 19 min.", "Together these used 13 vCPU-hours and 12 s of an H100.", "These runs were for 5 cuts of its faces together."]}}